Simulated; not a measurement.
{"formula": "BaAg2GeS4", "space_group": "I-42m", "property": "vacancy", "of": {"defect": "Ba vacancy", "charge": 0}, "method": {"name": "r²SCAN supercell, relaxed in a fixed cell", "program": "dft", "known_error": "In 25 pure metals the vacancy's energy was 0.3 eV from the measured one on average and up to 1.1 eV off, and five vacancies other than O's in compounds with a gap were 0.2 to 1.1 eV too low; no alloy or metallic compound was checked, and of magnetic compounds only two oxides, whose O vacancies were 0.3 and 0.9 eV too high."}, "notes": ["It is in a supercell of 64 atoms that repeats every 12.6 Å.", "In the compound the chemical potential of Ba is at most its element's, and wherever it is lower, the vacancy costs less by as much.", "This functional tends to spread holes that may really be localised, with a distortion and a deep level, and no starting structure was made to localise a single one.", "Only the neutral defect was calculated, though in a crystal with a gap a charged one may cost less.", "The remaining notes are on the crystal's structure and ground state.", "r²SCAN puts Cu's and Ag's filled d levels too high, so such a compound's gap is typically 0.6 to 1.1 eV too narrow, and can close."], "caution": "Some of these results are doubtful; see the notes after them.", "values": {"formation_energy_with_its_atom_put_in_its_element_eV": 5.74, "the_same_with_no_atom_moved_eV": 6.16, "element_as": "bcc Ba (space group Im-3m)", "change_of_net_moment_muB": 0.0}, "structure": {"cell": {"a": 6.827, "c": 8.137}, "sites": [["Ag", "4d", 0, 0.5, 0.25], ["Ba", "2a", 0, 0, 0], ["Ge", "2b", 0, 0, 0.5], ["S", "8i", 0.189, 0.189, 0.3447]], "relaxed_in": "r²SCAN", "starting_structure": "a measured one from the Crystallography Open Database"}, "ground_state": {"method": "r²SCAN", "program": "dft", "energy_above_hull_meV_per_atom": 0, "magnetic_order": "none"}, "notes_on_the_results": {"notes": ["Relaxing moves the nearest atoms: 8 S by 0.06 Å outwards on average. The distances that shorten by 0.4 Å or more, to under 3.6 Å, are 4 Ag–Ag from 4.07 to 3.06 Å.", "The crystal's gap in r²SCAN is 1.05 eV, and the vacancy leaves 2.0 holes in the valence band or near it. Electrons or holes crowd the band of so small a cell, and an estimate of that, 0.41 eV, has been taken off the energy. Even so, the vacancy's energy can lie 0.5 eV from a lone one's.", "A learned potential (PET-OMat) gave DFT its first guess. It finds the crystal itself ready to distort, which may be its own error, so it didn't look for other minima, and one may be lower. From the undistorted crystal, DFT reached the same energy. Three further starting structures for DFT had a new bond between two of the vacancy's anions. Those gave no clearly lower form. Also relaxed: the same site from a starting structure with bonded anions, 0.01 eV higher, but 0.07 eV lower without our estimates for crowded bands (its largest move is Ag's 0.67 Å and its shortest new contact is Ag–Ag at 2.92 Å)."]}, "run_times": {"this_property": ["The learned potential PET-OMat, relaxations of a supercell with a vacancy (63 atoms, 1 defect position): 44 s on 16 vCPUs (AMD EPYC).", "r²SCAN relaxation in a fixed cell, 6 runs (4 k-points): from 29 s (63 atoms, 7 steps) to 66 s (63 atoms, 13 steps) on 16 vCPUs (AMD EPYC), summing to 4.0 min.", "r²SCAN single point, 12 runs (63 atoms): from 24 s (4 k-points, spin-polarised) to 41 s (16 k-points) on 16 vCPUs (AMD EPYC), summing to 6.2 min.", "r²SCAN single point, 2 runs: 9 s (8 atoms, 128 k-points) and 43 s (63 atoms, 4 k-points) on 4 vCPUs (AMD EPYC).", "r²SCAN single point (8 atoms, 32 k-points): 7 s on 4 vCPUs (Intel Xeon 6975P-C).", "Together these used 3.0 vCPU-hours.", "Its runs, timed or not, include those on the perfect crystal, but not any shared ones behind its element's energy."]}}